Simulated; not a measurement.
{"formula": "C5H5NICl", "space_group": "P2_1/m", "property": "spin–orbit splittings at the band edges", "method": {"name": "r²SCAN with spin–orbit coupling", "program": "dft", "known_error": "In our tests on 11 semiconductors with no atom heavier than tellurium, r²SCAN's split-off energies were typically 5% under the measured ones (in Carrier and Wei, arXiv:cond-mat/0403409), while its gaps are usually too narrow, and its spin splittings have had only one test against measurement (Sakano et al., arXiv:1205.3005)."}, "notes": ["The bands, and so the gap, were made self-consistent with spin–orbit coupling, with no atom moved.", "The crystal has an inversion, which with time reversal keeps every level twofold, so no band's spins are split.", "Coordinates of k are in the reciprocal axes of the conventional cell.", "The remaining notes are on the crystal's structure and ground state.", "In a crystal of molecules, the gap in r²SCAN+rVV10 was typically 35 to 45% narrower than by G₀W₀ in our tests.", "With spin–orbit coupling a gap in r²SCAN+rVV10 is usually too narrow, so it needn't be nearer the real one than the gap without."], "structure": {"cell": {"a": 6.862, "b": 6.346, "c": 8.473, "beta": 102.84}, "sites": [["C", "2e", 0.0245, 0.25, 0.4434], ["C", "2e", 0.0438, 0.25, 0.167], ["C", "2e", 0.1409, 0.25, 0.328], ["C", "2e", 0.7288, 0.25, 0.2342], ["C", "2e", 0.8173, 0.25, 0.3971], ["H", "2e", 0.1002, 0.25, 0.5704], ["H", "2e", 0.3023, 0.25, 0.3626], ["H", "2e", 0.5696, 0.25, 0.1846], ["H", "2e", 0.7251, 0.25, 0.4858], ["H", "2e", 0.7691, 0.25, 0.0025], ["N", "2e", 0.8431, 0.25, 0.1249], ["I", "2e", 0.5308, 0.25, 0.7524], ["Cl", "2e", 0.1671, 0.25, 0.0127]], "relaxed_in": "r²SCAN+rVV10", "starting_structure": "a measured one from the Crystallography Open Database"}, "values": {"r²SCAN_gap_without_the_coupling_eV": 2.36, "r²SCAN_gap_with_the_coupling_eV": 2.16, "valence_top_at": "zone-boundary point k = (0.5, 0, 0)", "conduction_bottom_at": "near k = (0, 0.33, 0)", "valence_spin_splitting_meV": 0, "valence_spin_splitting_coefficient_α_eV_Å": 0, "conduction_spin_splitting_meV": 0, "conduction_spin_splitting_coefficient_α_eV_Å": 0}, "ground_state": {"method": "r²SCAN+rVV10", "program": "dft", "energy_above_hull_meV_per_atom": 253, "magnetic_order": "none"}, "notes_on_the_results": {"notes": ["Without the coupling, the valence edge at the zone-boundary point k = (0.5, 0, 0) has three levels within 166 meV. With it, the second pair of levels there lies 137 meV lower than the first, and the third 241 meV lower. The closest fit to one threefold level has a split-off energy of 131 meV. That doesn't count as a value, since without the coupling another level lies only 126 meV beyond them, and may be among those pairs.", "Without the coupling, the conduction edge isn't a threefold level that lies clear of the other bands, so it gets no split-off energy.", "The remaining notes are on the crystal's structure and ground state.", "Its volume ends 5% smaller than in the measured structure from which it began. The calculation leaves out thermal and zero-point expansion.", "Another structure of this formula, in space group P-1, made of separate C₅H₅NCl and I groups whose atoms are bonded differently, lies 9 meV per atom below the crystal."]}, "run_times": {"this_property": ["r²SCAN single point (26 atoms, 30 k-points): 16 s on 4 vCPUs (Intel Xeon).", "r²SCAN single point (26 atoms, 120 k-points): 10 s on 16 vCPUs (Intel Xeon).", "r²SCAN single point with band energies, 2 runs (26 atoms, 30 k-points): 17 s (bands at 49 k-points) and 18 s (bands at 85 k-points) on 16 vCPUs (Intel Xeon).", "r²SCAN single point with band energies (26 atoms, 30 k-points, bands at 9 k-points): 14 s on 4 vCPUs (Intel Xeon).", "r²SCAN+SOC single point with band energies (26 atoms, 30 k-points, with a search for the band edges over many further k-points): 25 s on 16 vCPUs (Intel Xeon).", "Together these used 21 vCPU-minutes."]}}